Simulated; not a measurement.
{"material": "amorphous Si₅₈Zn₃₃Sr₉ oxide", "nominal_atomic_percent": {"O": 61.24, "Si": 22.48, "Sr": 3.49, "Zn": 12.79}, "how_its_cells_were_made": "The learned potential PET-MAD-S 1.6 cooled 6 melts of about 100 atoms (starting temperature 3600 to 4300 K) at 79 to 95 K/ps, with its pressure corrected to DFT's, to 45% of their starting temperature, and then to 300 K in a few ps. VASP, in r²SCAN+rVV10 without spin, then relaxed each glass's atoms and volume at 0 K. Springs kept the hot anions from pairing. So fast a quench leaves more disorder than a real glass has, and the composition may really crystallise or unmix.", "cell": "Number 2 of 6. One cell's values scatter about the glass's.", "atoms_in_the_cell": {"O": 61, "Si": 22, "Sr": 4, "Zn": 13}, "structure": {"method": "A learned potential's quench, last relaxed in r²SCAN+rVV10 by our DFT code.", "cubic_cell_side_angstrom": 11.004, "positions_angstrom": {"O": [[7.54, 0.44, 4.23], [9.79, 6.55, 3.24], [10.91, 10.33, 0.77], [10.06, 0.79, 5.02], [8.51, 9.45, 1.33], [6.08, 2.41, 2.58], [6.79, 9.18, 10.52], [1.87, 5.21, 5.72], [6.69, 6.53, 1.39], [10.49, 4.2, 2.05], [8.62, 2.7, 3.71], [7.98, 3.11, 9.52], [2.51, 7.9, 2.98], [6.57, 7.09, 4.02], [7.3, 4.77, 3.32], [9.52, 0.6, 2.49], [5.87, 9.84, 8.09], [10.21, 3.92, 5.54], [4.78, 5.45, 2.93], [10.37, 9.15, 3.12], [2.06, 1.88, 5.32], [2.23, 9.21, 0.71], [3.91, 0.82, 8.01], [9.47, 10.68, 9.24], [3.91, 4.0, 6.9], [4.14, 9.79, 9.99], [6.53, 9.29, 5.25], [5.38, 4.61, 10.32], [9.54, 4.81, 10.76], [1.49, 1.97, 2.66], [0.85, 7.04, 0.91], [6.0, 10.34, 1.77], [3.85, 9.52, 6.54], [5.24, 7.54, 9.21], [1.12, 3.95, 10.58], [9.98, 8.17, 8.45], [3.65, 3.2, 3.7], [8.06, 3.36, 1.28], [3.55, 0.54, 3.61], [0.93, 9.59, 9.45], [9.64, 1.96, 7.28], [3.76, 6.66, 6.97], [7.72, 3.8, 6.56], [10.22, 2.22, 0.24], [5.68, 0.52, 6.14], [10.85, 10.43, 7.11], [1.36, 2.91, 7.88], [2.14, 5.33, 8.43], [0.53, 7.76, 4.96], [8.25, 10.8, 6.64], [3.43, 6.92, 0.51], [2.12, 5.14, 2.79], [1.95, 0.69, 10.77], [8.88, 8.12, 5.1], [7.88, 5.87, 9.13], [3.56, 3.85, 1.13], [7.64, 0.66, 0.09], [4.97, 1.99, 10.88], [3.27, 3.2, 9.54], [6.96, 7.2, 6.67], [9.82, 4.38, 8.11]], "Si": [[5.51, 9.11, 9.55], [7.37, 3.25, 2.79], [8.76, 4.53, 9.34], [2.93, 5.29, 6.93], [9.85, 10.14, 1.94], [2.29, 7.71, 1.39], [4.74, 10.7, 7.2], [7.29, 7.86, 5.2], [3.56, 4.42, 2.66], [10.18, 7.84, 4.13], [10.5, 9.69, 8.58], [9.64, 3.57, 0.84], [6.3, 6.0, 2.85], [2.65, 1.9, 3.76], [9.25, 3.52, 6.81], [1.28, 10.24, 10.94], [4.31, 3.48, 10.75], [7.16, 10.26, 0.71], [9.72, 0.49, 6.61], [7.01, 10.79, 5.6], [1.82, 3.84, 9.13], [8.97, 1.13, 3.89]], "Sr": [[9.15, 7.05, 0.8], [2.64, 7.68, 9.27], [6.0, 4.83, 7.79], [2.2, 9.71, 4.63]], "Zn": [[1.01, 3.42, 5.93], [8.43, 7.31, 7.98], [9.83, 4.7, 3.83], [1.07, 5.14, 1.13], [3.77, 0.68, 10.01], [1.13, 2.14, 0.82], [5.27, 6.45, 0.03], [5.09, 7.98, 7.01], [6.82, 2.38, 10.99], [3.11, 2.24, 7.02], [9.12, 1.35, 9.88], [1.79, 6.46, 4.18], [5.2, 0.72, 2.7]]}}, "density": {"method": "The volume that VASP's r²SCAN+rVV10 gave after the learned potential's quench.", "known_error": "It was 4% from the measured density (root mean square) in 45 oxide glasses and dense films.", "g_per_cm3": 3.48}, "thermal_conductivity": {"method": "Calculated by the harmonic theory of Allen and Feldman, in r²SCAN+rVV10 without spin, by our plane-wave PAW DFT code. That relaxed the cell's atoms again at its volume, to 0.003 eV/Å, and found its force constants by perturbation theory, at 500 eV and Γ. They were interpolated to 4×4×4 wavevectors, with the long-ranged forces of the Born charges. A mode's diffusivity sums its couplings to the others by the heat flux, and we gave that sum's delta function a Gaussian's standard deviation of 1.3 meV, which is four spacings of the lower half of the modes. The modes have Bose–Einstein statistics, and the structure is frozen at every temperature. Anharmonicity, the long free paths of sound waves, any electrons' heat and a film's interfaces are left out.", "known_error": "It usually reads low, and it failed its check on films. For about 55 bulk oxide glasses at room temperature, it gave a median 0.8 of the measured value, and 0.65 to 1.1 for eight in ten. About a quarter of those were measured as diffusivities, which we multiplied by our own heat capacities. For 19 oxide and nitride films the median was 0.8 too, but that range was 0.5 to 1.6, and it predicted the changes between one laboratory's films no better than assuming none. In–Zn and In–Ga–Zn oxides read 0.45 to 0.75, and no oxide of Hf or Zr could be checked. Other temperatures are nearly unchecked, and the cold values can be much lower still, as Si₃N₄'s was at 100 K.", "at_300_k_w_per_m_k": 0.679, "along_x_y_and_z_at_300_k_w_per_m_k": [0.606, 0.692, 0.74], "by_temperature_w_per_m_k": {"100 K": 0.402, "150 K": 0.515, "200 K": 0.589, "250 K": 0.641, "300 K": 0.679, "400 K": 0.732, "500 K": 0.765, "600 K": 0.787}}, "dielectric_response": {"method": "Perturbation theory in r²SCAN+rVV10 by our DFT code, on a shifted 2×2×2 mesh, with the ions' part from the harmonic modes at Γ. One soft mode can dominate that part in a cell.", "known_error": "These weren't themselves checked against measurements. In 356 oxide cells both constants were a median 2% above those of a method in VASP, whose static constant erred by about 25% against measured oxides. That one was 1.6 to 1.8 times too high for five of nine films with much La or Zr, and only 0.4 to 0.6 of the four highest measured constants, those of Nb₂O₅, SrTa₂O₆, LaLuO₃ and a bismuth borate.", "electronic_dielectric_constant": 2.69, "static_dielectric_constant": 8.81, "mean_born_charges_e": {"O": -1.74, "Si": 3.14, "Sr": 2.49, "Zn": 2.07}}, "run_times": ["r²SCAN+rVV10 relaxation, perturbation theory with a field and Allen–Feldman sums in our DFT code (100 atoms): 489 s on 16 vCPUs (AMD EPYC)."]}